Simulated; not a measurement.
{"formula": "CuGaAl", "space_group": "P4/nmm", "property": "electric field gradients and quadrupole couplings", "method": {"name": "r²SCAN", "program": "dft", "known_error": "In our tests on 74 crystals, 83 quadrupole couplings of various elements lay typically 10% from the measured ones, and within 25% four times in five, though small ones can be far off."}, "caution": "Some of these results are doubtful; see the notes after them.", "structure": {"origin_choice": 2, "cell": {"a": 4.076, "c": 5.671}, "sites": [["Cu", "2c", 0.25, 0.25, 0.2527], ["Ga", "2a", 0.75, 0.25, 0], ["Al", "2b", 0.75, 0.25, 0.5]], "relaxed_in": "r²SCAN", "starting_structure": "a calculated one from the Open Quantum Materials Database"}, "values": {"sites": null}, "ground_state": {"method": "r²SCAN", "program": "dft", "energy_above_hull_meV_per_atom": 12, "magnetic_order": "none"}, "notes_on_the_results": {"notes": ["The gradients are for atoms at rest. Vzz is the tensor's principal value of largest size, in 10²¹ V/m², and η its asymmetry. C_Q is the size of eQVzz/h, for ⁶³Cu, which has spin 3/2 and Q = −220 mb (Stone, IAEA, INDC(NDS)-0833, 2021). None is given as a value, since a gradient at Cu didn't settle.", "The gradient at Cu didn't settle, since its Vzz of about +0.06 changes by 0.09 on a coarser mesh of k-points.", "Vzz at other sites: Ga −2.26, Al +0.56.", "At another element's site that isn't called unsure, a coarser mesh of k-points may change the gradient by up to a quarter, or by 0.04 × 10²¹ V/m² where it is small.", "The remaining notes are on the crystal's structure and ground state.", "The crystal lies 12 meV per atom above another structure of this formula, one from Alexandria in space group F-43m."]}, "run_times": {"this_property": ["r²SCAN single point with electric field gradients (6 atoms, 3,920 k-points): 9 s on 16 vCPUs (AMD EPYC).", "r²SCAN single point with electric field gradients (6 atoms, 1,936 k-points): 9 s on 4 vCPUs (AMD EPYC).", "Together these used 3.0 vCPU-minutes."]}}